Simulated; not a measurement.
{"formula": "Sc2NiGeSi", "space_group": "C2/m", "property": "Bader charges", "method": {"name": "r²SCAN, with Bader's analysis of the density", "program": "our DFT code", "known_error": "In our tests on over 100 crystals, our DFT code's and VASP's mean charges of an element differed by 0.01 e in the median, and by about 0.3 e at most, in perchlorates, where our DFT code's match a calculation with all the electrons."}, "notes": ["Sites are numbered by element in the order of the structure's list, and are given only where an element's atoms differ by 0.05 e or more.", "A Bader charge is not an oxidation state: in a salt it's usually smaller, and in an alloy it also counts how the atoms share the space.", "Our own script averages the atoms' charges, and gives any maximum of the density on a bond between two like atoms of a non-metal or metalloid to those atoms.", "Electrons between the atoms, as in an electride, count as an atom's unless the density has a maximum there.", "The remaining notes are on the crystal's structure and ground state.", "r²SCAN can give a metal moments that are too large, or that the real one lacks, and can choose the wrong order."], "values": {"mean_charges_e": {"Sc": 1.52, "Ni": -0.79, "Ge": -1.57, "Si": -0.68}, "charges_of_unlike_sites_e": {"Sc1": 1.55, "Sc2": 1.49}, "mean_basin_volumes_Å3": {"Sc": 11.4, "Ni": 15.7, "Ge": 25.8, "Si": 17.9}}, "structure": {"cell": {"a": 9.828, "b": 3.986, "c": 9.54, "beta": 118.27}, "sites": [["Sc", "4i", -0.0024, 0, 0.1701], ["Sc", "4i", 0.1841, 0, 0.6058], ["Ni", "4i", 0.2717, 0, 0.1304], ["Ge", "4i", 0.4805, 0, 0.6247], ["Si", "4i", 0.357, 0, 0.9332]], "relaxed_in": "r²SCAN", "starting_structure": "a calculated one from the Open Quantum Materials Database"}, "ground_state": {"method": "r²SCAN", "program": "our DFT code", "energy_above_hull_meV_per_atom": 2, "magnetic_order": "ferromagnetic"}, "run_times": {"this_property": ["Our DFT code, r²SCAN single point with Bader charges (10 atoms, 784 k-points, spin-polarised): 72 s on 16 vCPUs (AMD EPYC)."]}}